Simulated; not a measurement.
{"formula": "ZnIn2SnO6", "space_group": "R3", "property": "Seebeck coefficient against doping and temperature", "of": {"carriers": "electrons"}, "method": {"name": "Boltzmann equation at a constant relaxation time, on r²SCAN's bands with spin–orbit coupling", "program": "The DFT code and BoltzTraP2 26.3.1", "known_error": "In our only tests with gaps over 1 eV in r²SCAN, on three oxides and TiCoSb, whose gaps reach 2.2 eV, it fell short of all 14 measured coefficients, typically by a third."}, "notes": ["BoltzTraP2 interpolated the bands from 181 k-points that symmetry leaves distinct, and misses further points near the edges by about 1 meV.", "Each mass is that of one parabolic band with as many electrons and the same conductivity or Seebeck coefficient.", "The values without an axis are for grains of all orientations side by side.", "While one sign of carrier conducts, the coefficient depends on how the relaxation time changes with energy, and not on its length. The second set of values has scattering in proportion to the density of states, which in doped crystals missed measurements by more, nearly always falling short, and sometimes had the wrong sign.", "The highest power factor is sought among the dopings of 10¹⁷ to 10²¹ per cm³ that give the coefficient the carriers' own sign, and leave the Fermi level within 0.5 eV of the gap.", "Doping only moves the Fermi level in the static crystal's bands, which is crude at 10²¹ per cm³. Phonon drag and polarons are left out, and whether the crystal can be so doped or so heated isn't calculated.", "The remaining notes are on the crystal's structure and ground state.", "The gap of an oxide of Zn, Cd, In or tetravalent Sn in r²SCAN is often half the real one."], "caution": "Some of these results are doubtful; see the notes after them.", "values": {"net_doping_per_cm3": [1e+18, 1e+19, 1e+20, 1e+21], "seebeck_coefficient_microvolt_per_K": {"300 K": [-293, -120, -31, null], "600 K": [-382, -194, -61, null], "900 K": [-437, -244, -90, null]}, "seebeck_coefficient_with_scattering_by_density_of_states_microvolt_per_K": {"300 K": [-244, -85, -15, null], "600 K": [-332, -149, -32, null], "900 K": [-384, -194, -51, null]}, "seebeck_coefficient_by_axis_microvolt_per_K": {"a": {"300 K": [-293, -120, -31, null], "600 K": [-383, -194, -62, null], "900 K": [-437, -244, -90, null]}, "c": {"300 K": [-292, -120, -31, null], "600 K": [-382, -194, -61, null], "900 K": [-436, -244, -89, null]}}, "conductivity_over_relaxation_time_1e18_per_ohm_m_s": {"300 K": [0.13, 1.3, 11, null], "600 K": [0.13, 1.2, 11, null], "900 K": [0.12, 1.2, 11, null]}, "conductivity_over_relaxation_time_by_axis_1e18_per_ohm_m_s": {"a": {"300 K": [0.13, 1.3, 11, null], "600 K": [0.13, 1.3, 11, null], "900 K": [0.12, 1.2, 11, null]}, "c": {"300 K": [0.13, 1.3, 11, null], "600 K": [0.13, 1.2, 11, null], "900 K": [0.12, 1.2, 11, null]}}, "fermi_level_above_the_conduction_band_bottom_eV": {"300 K": [-0.02, 0.07, 0.34, null], "600 K": [-0.1, 0.04, 0.33, null], "900 K": [-0.2, 0.0, 0.32, null]}, "conductivity_mass_in_electron_masses": {"300 K": [0.21, 0.22, 0.25, null], "600 K": [0.22, 0.23, 0.26, null], "900 K": [0.23, 0.23, 0.26, null]}, "seebeck_mass_in_electron_masses": {"300 K": [0.21, 0.21, 0.22, null], "600 K": [0.21, 0.21, 0.23, null], "900 K": [0.21, 0.22, 0.23, null]}, "highest_power_factor_over_relaxation_time_1e10_W_per_m_K2_s": {"300 K": 1.9, "600 K": 5.1, "900 K": 9.3}, "doping_at_that_power_factor_per_cm3": {"300 K": 9e+18, "600 K": 2e+19, "900 K": 4e+19}, "seebeck_coefficient_at_that_power_factor_microvolt_per_K": {"300 K": -130, "600 K": -135, "900 K": -135}, "gap_of_these_bands_eV": 1.89}, "structure": {"cell": {"a": 5.398, "c": 14.326}, "sites": [["Zn", "3a", 0, 0, 0], ["In", "3a", 0, 0, 0.2199], ["In", "3a", 0, 0, 0.7235], ["Sn", "3a", 0, 0, 0.5121], ["O", "9b", 0.012, 0.7118, 0.6112], ["O", "9b", 0.0198, 0.3137, 0.1135]], "relaxed_in": "r²SCAN", "starting_structure": "a calculated one from the Alexandria database"}, "ground_state": {"method": "r²SCAN", "program": "dft", "energy_above_hull_meV_per_atom": 40, "magnetic_order": "none"}, "notes_on_the_results": {"notes": ["The bands have a gap of 1.89 eV, against a gap of 1.89 eV without spin–orbit coupling.", "Within 0.3 eV of their bottom, the conduction bands have minima at Γ (one valley).", "A null Seebeck coefficient at one doping is where the Fermi level would lie over 0.5 eV beyond the gap, which wasn't calculated."]}, "run_times": {"this_property": ["r²SCAN+SOC single point with band energies, 3 runs (10 atoms, 98 k-points): from 10 s (bands at 28 k-points) to 23 s (bands at 125 k-points) on 16 vCPUs (AMD EPYC), summing to 45 s.", "BoltzTraP2, band interpolation and Boltzmann transport (10 atoms, 20 bands, 181 irreducible k-points): 13 s on 4 vCPUs (AMD EPYC).", "BoltzTraP2, band interpolation and search for valleys (10 atoms, 20 bands, 181 irreducible k-points): 6 s on 4 vCPUs (AMD EPYC).", "Together these used 13 vCPU-minutes."]}}